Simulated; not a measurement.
{"formula": "YNi2Si", "space_group": "Pnma", "property": "pair of antisites", "of": {"defect": "Ni and Si on each other's sites", "charge": 0}, "method": {"name": "r²SCAN supercell, relaxed in a fixed cell", "program": "dft", "known_error": "It wasn't checked against measurement; in our tests larger cells changed it by up to 0.52 eV, and may change it by more where the two atoms aren't neighbours or leave their sites."}, "notes": ["Two nearby atoms of unlike elements, from among Ni, Si and Y, were exchanged in a supercell of 64 atoms that repeats every 10.8 Å, and all atoms were relaxed in the fixed cell."], "caution": "The crystal's structure or ground state is in some doubt; see the notes after the results.", "structure": {"cell": {"a": 7.042, "b": 6.312, "c": 5.413}, "sites": [["Y", "4c", 0.0319, 0.25, 0.1514], ["Ni", "8d", 0.1687, 0.058, 0.5894], ["Si", "4c", 0.3747, 0.25, 0.8484]], "relaxed_in": "r²SCAN", "starting_structure": "a calculated one from the Materials Cloud three-dimensional crystals database, as copied in the data set Massive Atomic Diversity"}, "values": {"energy_to_exchange_two_nearby_atoms_eV": 1.47}, "ground_state": {"method": "r²SCAN", "program": "dft", "energy_above_hull_meV_per_atom": 1, "magnetic_order": "none"}, "notes_on_the_results": {"notes": ["The cheapest pair that stays exchanged is Ni–Si (2.36 Å), whose exchange takes 1.47 eV.", "The mean distance to the atoms that were nearest to each site goes from 2.39 to 2.40 Å with Si on Ni's site (2 Ni and 2 Si, which end at 2.26 to 2.54 Å) and from 2.38 to 2.45 Å with Ni on Si's site (5 Ni and 1 Si, which end at 2.26 to 2.58 Å). The only distance that shortens by 0.4 Å or more, to under 3.6 Å, is Ni–Si, from 3.03 to 2.47 Å.", "The swap is set against the supercell relaxed without it, which lies 0.07 eV under the undistorted crystal. A learned potential (PET-OMat) gave DFT its first guesses, and found no other low minimum by pushing the atoms around this pair, leaving aside any in which it goes back. Also relaxed: Ni–Si (2.35 Å), 0.18 eV higher; Ni–Si (2.42 Å), 0.21 eV higher; Ni–Y (3.41 Å), 3.32 eV higher. Ni–Y (2.78 Å), Ni–Y (2.83 Å), Ni–Y (2.89 Å) and Ni–Y (3.12 Å) don't count, since on relaxing one of the two atoms goes back to its own site. Further pairs were relaxed only with that potential, which puts Si–Y (2.92 Å), another Si–Y (2.92 Å) and Si–Y (2.93 Å) higher, though it can misrank them.", "The remaining notes are on the crystal's structure and ground state.", "Learned potentials relaxed some other structures of this formula and put them higher, and DFT didn't calculate them, so one may still be lower."]}, "run_times": {"this_property": ["The learned potential PET-OMat, relaxations of a supercell with an antisite pair, 3 runs (64 atoms): from 32 s (7 defect positions) to 44 s (3 defect positions) on 16 vCPUs, summing to 1.9 min.", "r²SCAN relaxation in a fixed cell, 10 runs (64 atoms, 3×3×3 k-mesh): from 98 s (5 steps) to 4.5 min (15 steps) on 16 vCPUs (AMD EPYC), summing to 31 min.", "r²SCAN single point, 22 runs: from 17 s (16 atoms, 576 k-points) to 4.8 min (64 atoms, 144 k-points) on 16 vCPUs (AMD EPYC), summing to 70 min.", "r²SCAN single point (16 atoms, 108 k-points): 14 s on 4 vCPUs (AMD EPYC).", "r²SCAN relaxation in a fixed cell, 2 runs (64 atoms, 3×3×3 k-mesh): 2.0 min (6 steps) and 2.8 min (5 steps) on 16 vCPUs (Intel Xeon).", "r²SCAN single point, 4 runs (64 atoms): from 3.8 min (3×3×3 k-mesh, spin-polarised) to 6.5 min (144 k-points) on 16 vCPUs (Intel Xeon), summing to 19 min.", "Together these used 34 vCPU-hours.", "Its runs, timed or not, include those on the perfect crystal."]}}